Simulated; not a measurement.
{"formula": "Cd2(SO4)(OH)2", "space_group": "C2/c", "property": "point defect", "of": {"defect": "O vacancy", "site": ["O", "8f", 0.1816, 0.1335, 0.7995]}, "method": {"name": "r²SCAN supercell at one k-point, searched from several starting structures in PBEsol, corrected for its size, and set against HSE06's band edges", "program": "VASP 6.6.1, with our DFT code for the band edges and the permittivity, and pydefect 0.10.1 for the correction", "known_error": "Seven anion vacancies' levels were 0.6 eV from measured ones on average; formation energies were 0.5 eV off for Schottky and Frenkel pairs, nearly all in halides, and a like calculation of neutral oxygen vacancies was 0.8 eV off."}, "notes": ["The remaining notes are on the crystal's structure and ground state.", "The gap in r²SCAN is typically 20 to 30% too narrow, by our tests."], "caution": "Some of these results are doubtful; see the notes after them.", "structure": {"cell": {"a": 11.602, "b": 7.753, "c": 6.485, "beta": 116.74}, "sites": [["Cd", "8f", 0.2487, 0.0974, 0.1866], ["H", "8f", 0.0904, 0.1398, 0.6931], ["S", "4e", 0, 0.3132, 0.25], ["O", "8f", 0.0417, 0.2056, 0.108], ["O", "8f", 0.1093, 0.4248, 0.4058], ["O", "8f", 0.1816, 0.1335, 0.7995]], "relaxed_in": "r²SCAN", "starting_structure": "a calculated one from the Materials Project"}, "values": {"host_band_gap_eV": 4.57, "stable_charges": [2, 0], "further_charges_may_be_stable": true, "transition_levels": [{"charges": "+2/0", "above_valence_band_eV": 2.15, "below_conduction_band_eV": 2.42}], "formation_energy_with_fermi_level_at_valence_band_top_eV": {"+2": -2.68, "+1": 0.38, "0": 1.62}, "formation_energy_with_fermi_level_in_mid_gap_eV": 1.62, "growth_for_these_energies": {"favours_the_defect": "most", "chemical_potentials_from_elements_at_0_K_eV": {"O": -1.96}, "in_equilibrium_with": ["H₂ gas at 1000 K and 1 bar", "solid CdO from the Materials Project", "solid CdS from the Materials Project"]}, "opposite_growth": {"chemical_potentials_from_elements_at_0_K_eV": {"O": -1.1}, "in_equilibrium_with": ["O₂ gas at 1000 K and 1 bar"], "adds_to_formation_energy_eV": 0.86}}, "ground_state": {"method": "r²SCAN", "program": "our DFT code", "energy_above_hull_meV_per_atom": 0, "magnetic_order": "none"}, "notes_on_the_results": {"notes": ["Charges from +2 to 0 were calculated, in a supercell of 88 atoms whose images lie 10.1 Å apart. There, at one mean-value k-point, away from Γ, VASP relaxed seven defect structures with PBEsol, and then, with r²SCAN, the best at each charge that the defect held. A relaxation stops, often at its first step in the second functional, once it is predicted to gain under 4 meV more in the first or 8 meV in the second, and that gain is counted. One that runs out of steps may have up to 50 meV left. The size correction (after Kumagai and Oba) uses a static permittivity of 7.0 to 8.1 by axis. Of two sites it is on the one that is lowest at a charge of +2, by 0.43 eV in PBEsol. Its other charges were started only there, and on another site its levels may differ.", "Aligned by the mean electrostatic potential, HSE06's valence-band top lies 0.79 eV below r²SCAN's, and its conduction-band bottom 0.43 eV above r²SCAN's, whose gap is 3.35 eV with the supercell's settings. Unless it is said below, a deep level stays put while those edges move, so its depth changes by that edge's shift.", "The level (+2/0) takes more than one electron at once (negative U), and there the charge +1 lies 0.90 eV higher.", "At a charge of +2, one H atom nearby moves 1.2 Å away from the site, and then has 1 O at 1.00 Å. At a charge of 0, one H atom nearby moves 1.2 Å, into the empty site, and then has 3 Cd at 1.94 to 2.29 Å.", "It didn't settle on every site, so a lower one may have been missed. No run was made at a negative charge, since the search stops where PBEsol shows no level of the defect's own for more electrons, so such a state isn't ruled out.", "H₂ and O₂ are taken as no richer than at 1000 K and 1 bar, and all else is at 0 K. With the Fermi level less than 1.34 eV above the valence-band top its energy is below zero, so it would form until it had pushed the Fermi level back.", "At a charge of 0 it has in effect become H on O's site beside a vacancy of H. No barrier to that change was calculated, so a plain vacancy may persist, with other levels. Only the nearest neighbours are listed, so longer bonds may be left out. HSE06 often makes so wide a gap too narrow, by a few tenths of an eV or, in the widest, by over 2 eV, so levels may lie further from one edge or both than is given, and one just inside the true gap may be missed. The edges' error also passes into the formation energies of charged states, and of those with a shallow or localised carrier."]}, "run_times": {"this_property": ["Our DFT code, r²SCAN single point (22 atoms, 36 k-points): 15 s on 4 vCPUs (Intel Xeon).", "Our DFT code, HSE06 single point with band energies (22 atoms, 3×3×3 k-mesh, bands at 1 k-point): 52 s on 16 vCPUs (AMD EPYC).", "Our DFT code, r²SCAN single point with band energies (22 atoms, 75 k-points, bands at 4 k-points): 21 s on 4 vCPUs (Intel Xeon).", "Our DFT code, r²SCAN DFPT Γ-point phonons, permittivity and Born charges with their ground state (22 atoms, 36 k-points, further k-points of its own for the field's response): 46 s on 16 vCPUs (AMD EPYC).", "pydefect, finite-size charge corrections, 7 runs: 2 to 4 s each on 4 vCPUs, summing to 18 s.", "Its runs, timed or not, include those on the perfect crystal, and any on an element, but not those behind its hull of competing phases."]}}